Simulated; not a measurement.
{"formula": "C12H9ClN2O4", "space_group": "P-1", "property": "spin–orbit splittings at the band edges", "method": {"name": "r²SCAN with spin–orbit coupling", "program": "dft", "known_error": "In our tests on 11 semiconductors with no atom heavier than tellurium, r²SCAN's split-off energies were typically 5% under the measured ones (in Carrier and Wei, arXiv:cond-mat/0403409), while its gaps are usually too narrow, and its spin splittings have had only one test against measurement (Sakano et al., arXiv:1205.3005)."}, "notes": ["The bands, and so the gap, were made self-consistent with spin–orbit coupling, with no atom moved.", "The crystal has an inversion, which with time reversal keeps every level twofold, so no band's spins are split.", "Coordinates of k are in the reciprocal axes of the conventional cell."], "caution": "The crystal's structure or ground state is in some doubt; see the notes after the results.", "values": {"r²SCAN_gap_without_the_coupling_eV": 1.46, "r²SCAN_gap_with_the_coupling_eV": 1.46, "valence_top_at": "zone-boundary point k = (0, 0.5, 0)", "conduction_bottom_at": "zone-boundary point k = (0, 0, 0.5)", "valence_spin_splitting_meV": 0, "valence_spin_splitting_coefficient_α_eV_Å": 0, "conduction_spin_splitting_meV": 0, "conduction_spin_splitting_coefficient_α_eV_Å": 0}, "structure": {"cell": {"a": 6.814, "b": 7.717, "c": 11.088, "alpha": 81.92, "beta": 78.97, "gamma": 77.07}, "sites": [["C", "2i", 0.0015, 0.144, 0.2708], ["C", "2i", 0.0589, 0.2167, 0.4676], ["C", "2i", 0.0702, 0.7606, 0.6219], ["C", "2i", 0.1948, 0.0303, 0.2546], ["C", "2i", 0.2456, 0.1044, 0.4508], ["C", "2i", 0.3117, 0.7271, 0.7986], ["C", "2i", 0.3136, 0.0109, 0.3443], ["C", "2i", 0.3102, 0.5035, 0.2389], ["C", "2i", 0.374, 0.6339, 0.6894], ["C", "2i", 0.3726, 0.4076, 0.1332], ["C", "2i", 0.4412, 0.7065, 0.8862], ["C", "2i", 0.4324, 0.4831, 0.3263], ["H", "2i", 0.0062, 0.2894, 0.5483], ["H", "2i", 0.0747, 0.8984, 0.8906], ["H", "2i", 0.1621, 0.5926, 0.2502], ["H", "2i", 0.2477, 0.961, 0.1723], ["H", "2i", 0.2703, 0.4256, 0.0666], ["H", "2i", 0.3423, 0.088, 0.5203], ["H", "2i", 0.3939, 0.7803, 0.9665], ["H", "2i", 0.3866, 0.5516, 0.4093], ["H", "2i", 0.4628, 0.9229, 0.3319], ["O", "2i", -0.0006, 0.165, 0.9229], ["O", "2i", 0.1291, 0.4305, 0.8798], ["O", "2i", 0.2, 0.2258, 0.729], ["O", "2i", 0.3539, 0.1504, 0.9091], ["N", "2i", 0.1248, 0.8328, 0.8126], ["N", "2i", 0.2544, 0.6532, 0.6045], ["Cl", "2i", 0.1731, 0.2442, 0.8599]], "relaxed_in": "r²SCAN+rVV10", "starting_structure": "a measured one from the Crystallography Open Database"}, "ground_state": {"method": "r²SCAN+rVV10", "program": "dft", "energy_above_hull_meV_per_atom": 531, "magnetic_order": "none"}, "notes_on_the_results": {"notes": ["Without the coupling, neither edge is a threefold level that lies clear of the other bands, so no split-off energy is given.", "The remaining notes are on the crystal's structure and ground state.", "The crystal's relaxation moved far from the starting structure.", "Its volume ends 7% smaller than in the measured structure from which it began. The calculation leaves out thermal and zero-point expansion.", "In our tests on crystals of molecules, so narrow a gap in r²SCAN+rVV10 was typically 25 to 40% narrower than HSE06's, which may itself be too narrow."]}, "run_times": {"this_property": ["r²SCAN single point, 2 runs (56 atoms): 6 s (18 k-points) and 25 s (72 k-points) on 16 vCPUs.", "r²SCAN single point with band energies, 3 runs (56 atoms, 18 k-points): from 13 s (bands at 30 k-points) to 41 s (bands at 104 k-points) on 16 vCPUs, summing to 68 s.", "r²SCAN+SOC single point with band energies (56 atoms, 18 k-points, with a search for the band edges over many further k-points): 23 s on 16 vCPUs (AMD EPYC).", "Together these used 33 vCPU-minutes."]}}